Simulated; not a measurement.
{"formula": "RuO2", "space_group": "P4_2/mnm", "property": "relaxed structure and ground state", "method": {"name": "BLYP", "program": "dft", "in_general": "The crystal is relaxed with density functional theory in a plane-wave PAW code, using BLYP, a GGA functional, with spin. DFT starts from a learned potential's guess (PET-MAD or PET-OMat) where that lies near the starting structure, and from the starting structure too where the guess goes far. A few collinear magnetic orders are tried wherever a moment survives, and the relaxation keeps the starting symmetry unless such an order lowers it. All this is at 0 K, for perfectly ordered crystals, without zero-point energy, spin–orbit coupling, a Hubbard U or long-range dispersion forces."}, "structure": {"cell": {"a": 4.58, "c": 3.151}, "sites": [["Ru", "2a", 0, 0, 0], ["O", "4f", 0.3054, 0.3054, 0]], "relaxed_in": "BLYP", "starting_structure": "a measured one from the Crystallography Open Database", "before_relaxation": {"space_group": "P4_2/mnm", "cell": {"a": 4.492, "c": 3.107}, "sites": [["Ru", "2a", 0, 0, 0], ["O", "4f", 0.3058, 0.3058, 0]]}}, "values": {"volume_Å3_per_atom": 11.01, "density_g_per_cm3": 6.69, "formation_energy_eV_per_atom": -1.147, "band_gap_eV": 0.0, "magnetic_order": "none"}, "measured": ["Measured at an unlisted temperature: a = 4.492 Å and c = 3.107 Å (Baur and Khan, Acta Crystallographica B, 1971; COD 9007541). The relaxed volume is 5.4% larger. In the measured cell, the relaxed fractional coordinates put every atom within 0.01 Å of its measured place."], "notes_on_the_results": {"notes": ["Relaxed RuO₂: space group P4_2/mnm, 6 atoms in the primitive cell, 11.01 Å³ per atom, 6.69 g/cm³", "Neighbours: Ru has 6 O (2 at 1.98 and 4 at 2.02 Å) [RuO₆ octahedron, angles 77 to 103°]. O has 3 Ru (1 at 1.98 and 2 at 2.02 Å). The shortest Ru–Ru distance is 3.15 Å.", "Formation energy: −1.147 eV per atom, from hcp Ru (space group P6_3/mmc) and O₂ molecules.", "Magnetism: no moments. No lower state came from starting with parallel or opposed spins.", "Band gap (BLYP): none, so it is a metal. The density of states at the Fermi level, averaged over about 0.1 eV, is 0.61 per eV per atom."]}, "run_times": {"this_calculation": ["BLYP single point, 13 runs: from 2 s (6 atoms, 300 k-points, light settings) to 24 s (12 atoms, 160 k-points, spin-polarised, light settings) on 4 vCPUs, summing to 2.0 min.", "BLYP relaxation (6 atoms, 588 k-points, 7 steps): 13 s on 4 vCPUs (AMD EPYC).", "BLYP single point with band energies (6 atoms, 648 k-points, bands at 301 k-points): 12 s on 4 vCPUs (Intel Xeon).", "Together these used 9.7 vCPU-minutes."]}}